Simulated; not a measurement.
{"formula": "V2O5", "space_group": "Pmmn", "property": "point defect", "of": {"defect": "N on O's site", "site": ["O", "4e", 0.25, 0.1032, 0.4852]}, "method": {"name": "r²SCAN+rVV10 supercell at one k-point, searched from several starting structures in PBEsol, relaxed in VASP, given its energies by single points in our DFT code, corrected for its size, and set against HSE06's band edges, with VASP's changes of energy in a larger supercell of 224 atoms", "program": "VASP 6.6.1 for the supercells' structures, with our DFT code for their energies, our DFT code for the band edges and the permittivity, and pydefect 0.10.1 for the correction", "known_error": "Twenty-four acceptors' levels were 0.26 eV from measured ones on average, and mostly too deep; formation energies were 0.5 eV off for Schottky and Frenkel pairs, nearly all in halides, and a like calculation of neutral oxygen vacancies was 0.8 eV off; those tests had no larger supercell, with which 21 acceptors' error fell from 0.22 to 0.16 eV. All those tests but the oxygen vacancies' had VASP's energies for the supercells, and not our DFT code's. The cells weren't relaxed again in our DFT code, which would usually change the energies only slightly. A capture's relaxation and emission peak are more sensitive to that."}, "notes": ["The remaining notes are on the crystal's structure and ground state.", "A real form can lie above another if it is made at high pressure or temperature. DFT can also misrank two forms, as r²SCAN puts rutile above anatase, and hcp Co above bcc.", "In our tests on thirteen oxides of pentavalent V, the gap in r²SCAN was from 13% narrower than the measured one to 30% wider, and more often wider."], "caution": "Some of these results are doubtful; see the notes after them.", "structure": {"origin_choice": 2, "cell": {"a": 3.535, "b": 11.564, "c": 4.222}, "sites": [["V", "4e", 0.25, 0.1018, 0.1118], ["O", "2a", 0.25, 0.25, 1.0064], ["O", "4e", 0.25, 0.1032, 0.4852], ["O", "4e", 0.25, 0.5687, 0.9962]], "relaxed_in": "r²SCAN+rVV10", "starting_structure": "a calculated one from the Materials Project"}, "values": {"host_band_gap_eV": 3.26, "stable_charges": null, "transition_levels": [{"charges": "+3/+2", "above_valence_band_eV": 2.16, "below_conduction_band_eV": 1.1}, {"charges": "+2/+1", "above_valence_band_eV": null, "below_conduction_band_eV": null}, {"charges": "+1/-1", "above_valence_band_eV": null, "below_conduction_band_eV": null}], "formation_energy_with_fermi_level_at_valence_band_top_eV": {"+3": -2.15, "+2": 0.01, "+1": null, "0": 4.93, "-1": 6.82}, "formation_energy_with_fermi_level_in_mid_gap_eV": null, "growth_for_these_energies": {"favours_the_defect": "most", "chemical_potentials_from_elements_at_0_K_eV": {"N": -1.03, "O": -1.1}, "in_equilibrium_with": ["N₂ gas at 1000 K and 1 bar", "solid V₃O₇ from the Materials Project"]}, "unpaired_electrons": {"+3": 0, "+2": 1, "+1": 0, "-1": 0}, "capture_of_a_carrier": {"charge_before": -1, "captures": "hole", "zero_phonon_line_eV": 1.89, "relaxation_energy_eV": 0.79, "mean_phonon_energy_meV": 84, "huang_rhys_factor": 9.4, "classical_barrier_to_nonradiative_capture_eV": 0.38, "emission_peak_if_radiative_eV": 1.1, "emission_width_at_300_K_eV": 0.63}}, "ground_state": {"method": "r²SCAN+rVV10", "program": "our DFT code", "energy_above_hull_meV_per_atom": 13, "magnetic_order": "none"}, "notes_on_the_results": {"notes": ["Charges from +3 to −1 were calculated, in a supercell of 112 atoms whose images lie 11.0 Å apart. There, at one mean-value k-point, away from Γ, VASP relaxed 87 defect structures with PBEsol, and then, with r²SCAN+rVV10, the best at each charge that the defect held. A relaxation stops, often at its first step in the second functional, once it is predicted to gain under 4 meV more in the first or 8 meV in the second, and that gain is counted. One that runs out of steps may have up to 50 meV left. The size correction (after Kumagai and Oba) uses a static permittivity of 5 to 27 by axis. Each of three sites of O had its own search through the charges. The numbers here are for the site O2, on which the defect costs least in r²SCAN+rVV10, to within 0.05 eV, at a charge of +3.", "Aligned by the mean electrostatic potential, HSE06's valence-band top lies 0.66 eV below r²SCAN+rVV10's, and its conduction-band bottom 0.59 eV above r²SCAN+rVV10's, whose gap is 2.01 eV with the supercell's settings. Unless it is said below, a deep level stays put while those edges move, so its depth changes by that edge's shift.", "The formation energies and levels are from single points in our DFT code with r²SCAN+rVV10, at the same k-point, on the structures that VASP relaxed: the perfect cell's and the defect's at charges of +3, +2, +1, 0 and −1. The elements' energies are our DFT code's too, as the chemical potentials are. The structures, the spins, the orbitals that decide which states count, the changes in the larger supercell and the relaxation that follows a capture are VASP's. So are r²SCAN's own gap and band edges above, and the energy by which the perfect crystal traps a carrier, which therefore compares only roughly with the energies here. Any other structure's energy is VASP's, plus the two codes' difference at the nearest of those charges.", "With r²SCAN+rVV10, VASP also relaxed the states that are stable or nearly so in a larger supercell, of 224 atoms whose images lie 14.3 Å apart, and corrected them likewise. That changed their energies by +0.30 eV at +3, +0.15 eV at +2, +0.12 eV at +1, 0.00 eV at 0 and +0.01 eV at −1. The results include those changes, while the structures, the relaxation that follows a capture and any other state's energy are the first cell's. Counting from the valence-band top, the first cell alone gave (+3/+2) at 2.31 eV; (+2/−1) at 2.31 eV. Not all of that is settled. A still larger cell might move (+3/+2) and the formation energy by up to as much again, either way.", "At a charge of −1, it has 1 V at 1.60 Å, where O had 1 V at 1.58 Å. At a charge of +2, with one unpaired electron and 73% of the atoms' spin on two V, one N and one O, it has 1 O at 1.16 Å and 1 V at 1.77 Å, where O had 1 V at 1.58 Å, and lies 0.6 Å off the site, and 2 O atoms have moved 2.7 Å towards the defect's site. At a charge of +3, it has 1 O at 1.17 Å, where O had 1 V at 1.58 Å (of which 1 V is now 2.23 Å away), and lies 0.8 Å off the site, and one O atom has moved 1.1 Å towards the defect's site.", "At a charge of −1 the defect can capture a hole from the valence-band top, which frees 1.89 eV. The atoms then move, by 1.8 amu^½ Å in mass-weighted distance, and give 0.79 eV to phonons, so the emission peaks at 1.10 eV. Of that relaxation, 0.21 eV is the correction for the cell's size, mostly for the ions' polarisation beyond it. The motion and its forces are only those within the cell. By the forces that set off that motion, the phonons' mean energy is 84 meV, and so the Huang–Rhys factor is 9.4. That makes the band 0.61 eV wide at half its height in the cold, and 0.63 eV at 300 K. The two states' parabolas cross 0.38 eV up, which is the classical barrier to capture without light. Any error in HSE06's gap passes into these energies. This capture is at the level (0/−1), 1.89 eV above the valence-band top and 1.37 eV below the conduction-band bottom. That isn't among the levels above, since the state at a charge of 0 misses being stable by 0.38 eV where it comes nearest. In that state, with one unpaired electron and 56% of the atoms' spin on one N, it has 1 V at 1.69 Å, where O had 1 V at 1.58 Å. Stiff modes rule the phonons' mean energy, so the Huang–Rhys factor is a lower bound. The hole is taken from its band's edge, though by this method it first traps itself in this crystal, by 0.38 eV, which would lower the zero-phonon line by as much. In our tests in GaN, this method's emission peaks were 0.15 to 0.9 eV too low.", "Not every starting structure settled in the search for a distortion that traps an electron at a charge of +1, so a lower state at a charge of 0 may have been missed.", "The levels on the other sites are only for information, and are from r²SCAN+rVV10's energies in the first supercell, counted from HSE06's valence-band top. On O3 it costs 0.90 eV more in mid-gap, and has (+3/+2) at 1.79 eV; (+2/+1) at 2.03 eV; (+1/−1) at 2.11 eV. On O1 it costs 0.60 eV more in mid-gap, and has (+3/+2) at 1.86 eV; (+2/−1) at 2.21 eV.", "The closed shell at a charge of +1 came out unstable beside a stable open one, from whose structure it wasn't started. So a lower form or spin of it may have been missed, and its energy and levels aren't settled.", "These numbers aren't settled, and are only for information. The charges that came out stable are +3, +2 and −1. With the Fermi level at the valence-band top, the formation energy came out at 2.55 eV at a charge of +1. Counted from the valence-band top, the runs put the level (+2/−1) at 2.27 eV. In mid-gap the formation energy came out at 2.74 eV.", "N₂ and O₂ are taken as no richer than at 1000 K and 1 bar, and all else is at 0 K. With the Fermi level less than 0.72 eV above the valence-band top its energy is below zero, so it would form until it had pushed the Fermi level back.", "Its structure at a charge of +1 isn't described here, and may differ by bonds that are broken or made. No charge more positive than +3 was calculated, though it may reach one, so a level may be missing, and the formation energy too high. Only the nearest neighbours are listed, so longer bonds may be left out. An element's sites are numbered in the order in which the structure lists them. In such a compound of V, HSE06's gap may be too wide as well as too narrow, and the levels' depths err with it. The edges' error also passes into the formation energies of charged states, and of those with a shallow or localised carrier.", "The remaining notes are on the crystal's structure and ground state.", "The crystal's relaxation moved far from the starting structure.", "The crystal lies 13 meV per atom above another structure of this formula, one from our own calculations in space group P4/n."]}, "run_times": {"this_property": ["Our DFT code, r²SCAN single point, 2 runs (14 atoms): 8 s (48 k-points) and 14 s (224 k-points) on 4 vCPUs (AMD EPYC).", "Our DFT code, r²SCAN single point with band energies (14 atoms, 48 k-points, bands at 97 k-points): 6 s on 16 vCPUs (AMD EPYC).", "Our DFT code, r²SCAN single point with band energies, 3 runs (14 atoms): from 8 s (48 k-points, bands at 8 k-points) to 13 s (120 k-points, bands at 4 k-points) on 4 vCPUs (AMD EPYC), summing to 31 s.", "Our DFT code, HSE06 single point with band energies (14 atoms, 64 k-points, bands at 3 k-points): 50 s on 16 vCPUs (AMD EPYC).", "Our DFT code, r²SCAN DFPT Γ-point phonons, permittivity and Born charges with their ground state (14 atoms, 100 k-points, further k-points of its own for the field's response): 26 s on 16 vCPUs (AMD EPYC).", "pydefect, finite-size charge corrections, 96 runs: 2 to 5 s each on 4 vCPUs, summing to 5.0 min.", "Our DFT code, r²SCAN+rVV10 single point, 6 runs (112 atoms, 1 k-point): from 54 s (charged cell) to 6.5 min (spin-polarised) on 4 vCPUs (Intel Xeon), summing to 12 min.", "Our DFT code, r²SCAN+rVV10 single point with band energies (14 atoms, 120 k-points, bands at 4 k-points): 16 s on 4 vCPUs (Intel Xeon).", "Its runs, timed or not, include those on the perfect crystal, and any on an element, but not those behind its hull of competing phases."]}}